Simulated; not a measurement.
{"subject": "Diffusion of one Rh adatom at an A step (with a square microfacet) of Au(111)", "series": ["Adatoms at an A step (with a square microfacet) of Au(111), in which the adatom changes", "Rh adatoms at an A step (with a square microfacet) of metals' close-packed faces, in which the substrate's metal changes"], "substrate": "The cell has Au₈₀ and one adatom, in 11.60 × 11.96 Å at 90°, and is 24.9 Å high. It was cut from the fcc crystal (a = 4.101 Å in r²SCAN+rVV10), with close-packed rows along x, and its lowest 40 atoms are held. The slab is the vicinal (3 2 2) face, whose straight steps have no kinks and lie only four or five rows apart. The clean slab was relaxed in each semilocal method, also from one random shake, which found nothing lower by over 0.02 eV. No other reconstruction was tried, whatever the real face does.", "method": {"r²SCAN+rVV10": "Plane-wave PAW in the DFT code, with a cutoff of 450 eV (the middle of a smooth one), 3 × 3 k-points centred on Γ, Gaussian smearing of 0.15 eV extrapolated to zero, and a dipole correction. Spin is collinear, with a free moment. Each site and saddle is converged to 0.03 eV/Å on DFT's own forces, and each saddle's DFT curvature along its path is negative or nearly zero, unless a doubt says otherwise. Forces had an SCF tolerance of 1e-6 eV an atom, which is looser than the default. Each energy had the default, and the program's search for lower electronic states.", "PBEsol": "Converged in the same way at its own lattice constant (-0.4%), with a cutoff of 420 eV. Its points began at r²SCAN+rVV10's, and it had no search of its own for other sites or paths.", "RPBE": "Converged in the same way at its own lattice constant (+2.4%), with a cutoff of 420 eV. Its points began at r²SCAN+rVV10's, and it had no search of its own for other sites or paths.", "search": "The learned potential PET-MAD-S v1.6.0 and then PET-OMat-S v1.0.0, corrected to this case's 41 r²SCAN+rVV10 points, proposed the structures. From 18 unlike places it found 6 sites and traced 11 paths between sites, and 3 exchanges with one surface atom, of which DFT followed the lowest if it came within about 0.6 eV of the hops. Every energy here is DFT's, but which sites a saddle joins, and the stability of each point in other directions, rest on that corrected potential.", "left_out": "The energies have no zero-point or thermal part, and no spin–orbit coupling. The cell is neutral, and the surface has no defects but those named."}, "known_errors": ["Against 5 measured barriers along steps, r²SCAN+rVV10's median error is 35% (0.27 eV), and against 10 measured Ehrlich–Schwoebel barriers it is 0.15 eV (120% of their mean size), with 0.68 eV the worst. PBEsol's are 39% and 136%, and RPBE's 30% and 98%. Always guessing the median measured value would err by 18% and 0.05 eV (44%), so both miss our marks. It was noticed afterwards that one measured descent probably counts from a trap at the step's brink. Counted so, r²SCAN+rVV10's median error falls to 0.10 eV (85%), which still misses. Real steps have kinks, at which descent can be easier. On flat faces, mostly of metals, r²SCAN+rVV10's barriers have a median error of 26% against 87 measurements, which misses our mark of 20%.", "Against 26 measured adsorption energies of metal atoms, nearly all on metals, r²SCAN+rVV10's median error is 26% (0.53 eV; always guessing the measured median gives 15%), and it binds too strongly in 21. That misses our mark of 10%.", "A harder search from other starts, begun on another potential, was made for 7 random cases of this sort (1 slower one had not ended, and may do worse). It changed none of 27 barriers by over 0.03 eV, and 1 more had a value in only one of the searches. Rearranged structures are only met by chance, and it met one over 0.1 eV below the usual search's lowest in none of those cases.", "In 4 random cases at steps, one more layer with a finer k-mesh and more vacuum changed barriers by a mean of 0.02 eV (4% of their mean size) and at most 0.05 eV, and adsorption energies by a mean of 0.01 eV (1% or less of their mean size) and at most 0.01 eV. It changed one case's Ehrlich–Schwoebel barriers by more, from +0.09 to -0.06 eV by a hop, and from -0.07 to -0.16 by exchange. Wider terraces weren't tried. "], "meanings": "An adsorption energy is from the clean slab and the free atom, and is negative where the atom binds. The terrace's hop runs along the step, between the first and second rows behind the edge's own, though here its highest saddle lies between the second and the third in r²SCAN+rVV10, PBEsol and RPBE. A barrier for descending counts from the lowest site at the brink, or from the terrace's if the brink has none. An Ehrlich–Schwoebel barrier is the descent's saddle less that of the terrace's hop. In an exchange the adatom takes the place of an atom of the edge, and pushes it out to the step's foot. Exchange on the terrace and along the foot isn't covered, though on some (100) faces it is the terrace's easier move.", "doubts": ["Some of these results are doubtful; see the notes after them."], "energies_eV": {"barrier for hopping on the terrace": {"r²SCAN+rVV10": 0.117, "PBEsol": 0.162, "RPBE": 0.174}, "barrier for hopping along the step's foot": {"r²SCAN+rVV10": 0.669, "PBEsol": 0.831, "RPBE": 0.683}, "barrier for descending by a hop": {"r²SCAN+rVV10": 0.539, "PBEsol": 0.79, "RPBE": 0.556}, "Ehrlich–Schwoebel barrier, by a hop": {"r²SCAN+rVV10": 0.352}, "barrier for descending by exchange": {"r²SCAN+rVV10": 0.023, "PBEsol": 0.036, "RPBE": 0.016}, "Ehrlich–Schwoebel barrier, by exchange": {"r²SCAN+rVV10": -0.164}, "energy at the step's foot, from the terrace": {"r²SCAN+rVV10": -1.079, "RPBE": -0.875}, "adsorption energy at the step's foot": {"r²SCAN+rVV10": -4.179, "PBEsol": -4.978, "RPBE": -3.496}, "adsorption energy in the rearranged structure": {"r²SCAN+rVV10": -4.545}}, "agreement_between_methods": ["The barrier for hopping along the step's foot spans 0.162 eV among these 3 methods, or 22% of their mean size.", "The adsorption energy at the step's foot spans 1.482 eV among these 3 methods, or 35% of their mean size.", "Of descent by a hop and descent by exchange, descent by exchange is lower in r²SCAN+rVV10, PBEsol and RPBE.", "They agree on the sign of each energy that more than one of them gives."], "rates_per_second": {"about": "At 25, 100, 250 and 400 °C, for crossing one copy of that saddle from the site that its barrier counts from, by transition-state theory with no tunnelling or recrossing. Every method takes r²SCAN+rVV10's prefactors, which treat the adatom alone, on a held slab, as a quantum harmonic oscillator. The prefactors haven't been checked against measurements, and an error of 0.1 eV in a barrier changes a rate 49-fold at 25 °C and 5.6-fold at 400 °C.", "hopping on the terrace": {"prefactor": "1.9e12, 1.9e12, 1.9e12, 1.9e12 (from vibrations of 1.7, 3.6 and 4.6 THz at the site, and 3.4 and 4.5 THz across the saddle)", "note": "The barrier is under 3 kT from 250 °C in r²SCAN+rVV10, and from 400 °C in PBEsol and RPBE. The motion is then no longer by separate hops, and the rate is only a scale.", "r²SCAN+rVV10": "2.0e10, 5.0e10, 1.4e11, 2.5e11", "PBEsol": "3.5e9, 1.2e10, 5.2e10, 1.2e11", "RPBE": "2.2e9, 8.5e9, 4.0e10, 9.4e10", "fastest_over_slowest": "9.2, 5.9, 3.5, 2.7"}, "hopping along the step's foot": {"prefactor": "3.9e12, 3.9e12, 3.9e12, 3.9e12 (from vibrations of 3.7, 3.9 and 4.2 THz at the site, and 3.3 and 4.7 THz across the saddle)", "r²SCAN+rVV10": "1.9e1, 3.6e3, 1.4e6, 3.8e7", "PBEsol": "3.5e-2, 2.3e1, 3.8e4, 2.3e6", "RPBE": "1.1e1, 2.3e3, 1.0e6, 3.0e7", "fastest_over_slowest": "5.5e2, 1.5e2, 36, 16"}, "descending by a hop": {"prefactor": "2.0e12, 2.0e12, 2.0e12, 2.0e12 (from vibrations of 1.9, 4.2 and 4.6 THz at the site, and 3.9 and 4.8 THz across the saddle)", "r²SCAN+rVV10": "1.5e3, 1.0e5, 1.3e7, 1.8e8", "PBEsol": "8.8e-2, 4.2e1, 4.8e4, 2.4e6", "RPBE": "7.9e2, 6.1e4, 8.7e6, 1.4e8", "fastest_over_slowest": "1.7e4, 2.5e3, 2.6e2, 76"}, "descending by exchange": {"prefactor": "1.9e12, 1.9e12, 1.9e12, 1.9e12 (assumed to be that for hopping on the terrace, so these rates may be tenfold off or more)", "note": "The barrier is under 3 kT from 25 °C in r²SCAN+rVV10, PBEsol and RPBE. The motion is then no longer by separate hops, and the rate is only a scale.", "r²SCAN+rVV10": "7.7e11, 9.3e11, 1.1e12, 1.3e12", "PBEsol": "4.7e11, 6.2e11, 8.5e11, 1.0e12", "RPBE": "1.0e12, 1.2e12, 1.3e12, 1.4e12", "fastest_over_slowest": "2.2, 1.9, 1.6, 1.4"}}, "sites_and_saddles_in_r²SCAN+rVV10": {"terrace site": {"nearest_neighbours_A": "2 Au at 2.57, 1 Au at 2.80, 1 Au at 2.87", "distance_beyond_the_edge's_row_A": -4.78, "height_over_the_edge's_row_A": 2.02, "most_displaced_atom_of_the_slab": "Au, by 0.22 Å", "adatom's_Bader_charge_e": 0.22, "adatom's_Hirshfeld_moment_muB": 1.26, "cell's_moment_muB": 1.12, "change_in_the_work_function_eV": -0.31, "atoms_around_the_adatom_A": "Rh 0.00 0.00 0.00; Au -1.64 -0.34 -1.95; Au 1.63 -0.35 -1.96; Au 0.00 -2.56 -1.14; Au 0.00 2.00 -2.07; Au -2.95 -2.71 -1.31; Au 2.94 -2.72 -1.32; Au 2.93 2.08 -2.26; Au -2.94 2.08 -2.26"}, "saddle on the terrace": {"energy_over_the_terrace_site_eV": 0.117, "nearest_neighbours_A": "1 Au at 2.58, 1 Au at 2.59, 1 Au at 2.76", "distance_beyond_the_edge's_row_A": -5.73, "height_over_the_edge's_row_A": 2.04, "most_displaced_atom_of_the_slab": "Au, by 0.29 Å", "adatom's_Bader_charge_e": 0.26, "adatom's_Hirshfeld_moment_muB": 1.46, "cell's_moment_muB": 1.39, "change_in_the_work_function_eV": -0.33, "adatom's_rough_share_of_the_motion_along_the_path": 0.68, "atoms_around_the_adatom_A": "Rh 0.00 0.00 0.00; Au 1.09 -1.51 -1.79; Au -0.61 1.16 -2.24; Au -1.93 -1.27 -1.52; Au 2.33 1.01 -1.97; Au -0.49 -3.70 -1.13; Au -3.45 1.07 -2.11"}, "site at the brink": {"energy_over_the_terrace_site_eV": -0.07, "nearest_neighbours_A": "1 Au at 2.54, 1 Au at 2.56, 1 Au at 2.78, 1 Au at 2.85", "distance_beyond_the_edge's_row_A": -0.93, "height_over_the_edge's_row_A": 1.79, "most_displaced_atom_of_the_slab": "Au, by 0.60 Å", "adatom's_Bader_charge_e": 0.2, "adatom's_Hirshfeld_moment_muB": 1.25, "cell's_moment_muB": 1.17, "change_in_the_work_function_eV": -0.31, "atoms_around_the_adatom_A": "Rh 0.00 0.00 0.00; Au -0.80 -1.82 -1.59; Au 1.00 1.31 -1.96; Au -1.92 1.00 -1.73; Au 2.15 -1.18 -1.44; Au -3.55 -1.34 -1.55"}, "saddle of the descent by a hop": {"energy_over_the_terrace_site_eV": 0.468, "nearest_neighbours_A": "2 Au at 2.54", "distance_beyond_the_edge's_row_A": 1.07, "height_over_the_edge's_row_A": 1.69, "most_displaced_atom_of_the_slab": "Au, by 0.21 Å", "adatom's_Bader_charge_e": 0.22, "adatom's_Hirshfeld_moment_muB": 1.4, "cell's_moment_muB": 1.38, "change_in_the_work_function_eV": -0.39, "adatom's_rough_share_of_the_motion_along_the_path": 0.93, "atoms_around_the_adatom_A": "Rh 0.00 0.00 0.00; Au 1.64 0.65 -1.82; Au -1.64 0.65 -1.82; Au 0.00 2.99 -2.17; Au -1.44 -1.74 -3.49; Au 1.45 -1.74 -3.49"}, "saddle of the descent by exchange": {"energy_over_the_terrace_site_eV": -0.047, "nearest_neighbours_A": "1 Au at 2.53, 1 Au at 2.57, 1 Au at 2.73, 1 Au at 2.79", "distance_beyond_the_edge's_row_A": -0.67, "height_over_the_edge's_row_A": 1.55, "most_displaced_atom_of_the_slab": "Au, by 1.04 Å, with its neighbours 1 Rh at 2.53, 1 Au at 2.67, 1 Au at 2.69, 1 Au at 2.74 Å", "adatom's_Bader_charge_e": 0.2, "adatom's_Hirshfeld_moment_muB": 1.2, "cell's_moment_muB": 1.14, "change_in_the_work_function_eV": -0.22, "adatom's_rough_share_of_the_motion_along_the_path": 0.29, "atoms_around_the_adatom_A": "Rh 0.00 0.00 0.00; Au -1.16 -1.82 -1.32; Au 0.97 1.58 -1.77; Au 2.23 -0.91 -1.29; Au -1.93 1.23 -1.59; Au 0.76 -1.04 -3.64; Au -3.73 -1.01 -1.30"}, "site at the step's foot": {"energy_over_the_terrace_site_eV": -1.079, "nearest_neighbours_A": "2 Au at 2.63, 2 Au at 2.69, 1 Au at 2.83", "distance_beyond_the_edge's_row_A": 2.32, "height_over_the_edge's_row_A": -0.17, "most_displaced_atom_of_the_slab": "Au, by 0.24 Å", "adatom's_Bader_charge_e": 0.18, "adatom's_Hirshfeld_moment_muB": 0.98, "cell's_moment_muB": 0.88, "change_in_the_work_function_eV": -0.09, "atoms_around_the_adatom_A": "Rh 0.00 0.00 0.00; Au -1.59 -0.17 -2.09; Au 1.59 -0.17 -2.09; Au -1.49 2.22 -0.21; Au 1.49 2.22 -0.21; Au 0.00 -2.48 -1.37; Au 0.00 2.24 -2.63; Au -2.92 -2.59 -1.52; Au 2.92 -2.59 -1.52"}, "saddle along the step's foot": {"energy_over_the_terrace_site_eV": -0.41, "nearest_neighbours_A": "1 Au at 2.54, 1 Au at 2.76, 2 Au at 2.77", "distance_beyond_the_edge's_row_A": 3.06, "height_over_the_edge's_row_A": -0.18, "most_displaced_atom_of_the_slab": "Au, by 0.43 Å", "adatom's_Bader_charge_e": 0.26, "adatom's_Hirshfeld_moment_muB": 1.39, "cell's_moment_muB": 1.35, "change_in_the_work_function_eV": -0.18, "adatom's_rough_share_of_the_motion_along_the_path": 0.68, "atoms_around_the_adatom_A": "Rh 0.00 0.00 0.00; Au 0.00 0.59 -2.47; Au 0.00 2.73 -0.37; Au -1.44 -1.85 -1.48; Au 1.44 -1.85 -1.48; Au -2.90 0.51 -1.97; Au 2.90 0.51 -1.97; Au -2.89 2.89 -0.39; Au 2.89 2.89 -0.39"}, "rearranged structure": {"energy_over_the_terrace_site_eV": -1.445, "nearest_neighbours_A": "1 Au at 2.68, 2 Au at 2.71, 2 Au at 2.75, 1 Au at 2.86, 1 Au at 2.91, 1 Au at 2.97", "distance_beyond_the_edge's_row_A": 0.0, "height_over_the_edge's_row_A": -0.11, "most_displaced_atom_of_the_slab": "Au, by 2.72 Å, with its neighbours 1 Au at 2.70, 1 Rh at 2.71, 1 Au at 2.71, 1 Au at 2.73, 1 Au at 2.92 Å", "adatom's_Bader_charge_e": 0.14, "adatom's_Hirshfeld_moment_muB": 0.0, "change_in_the_work_function_eV": 0.0, "atoms_around_the_adatom_A": "Rh 0.00 0.00 0.00; Au 1.45 -0.02 -2.25; Au -1.46 0.04 -2.28; Au 1.41 -2.26 0.48; Au 1.41 2.35 -0.19; Au -1.44 2.33 -0.18; Au -2.85 -0.06 0.11; Au 2.90 0.01 0.22; Au -0.19 -2.44 -1.68; Au -0.01 2.51 -2.70; Au -2.98 -2.46 -1.47"}}, "clean_surface": {"work_function_eV": {"r²SCAN+rVV10": 5.18, "PBEsol": 5.22, "RPBE": 4.96}}, "free_atom": {"moment_muB": {"r²SCAN+rVV10": 3.0, "PBEsol": 3.0, "RPBE": 3.0}}, "notes_on_the_results": {"doubts": ["The search met a structure in which the atom has gone beneath the surface, or displaced or reacted with its atoms, and which is 0.36 eV lower in r²SCAN+rVV10. So any barriers are those of a metastable adatom. In r²SCAN+rVV10 that structure is the exchange's end."]}, "run_times": ["r²SCAN+rVV10 relaxation of a bulk metal in the DFT code (1 atoms): 8 s on 8 vCPUs (AMD EPYC).", "r²SCAN+rVV10 relaxation of a clean slab (80 atoms): 955 s on 16 vCPUs (Intel Xeon).", "search for sites and paths on the learned potential PET-MAD-S v1.6.0 (81 atoms): 692 s on 8 vCPUs (AMD EPYC).", "r²SCAN+rVV10 single points that steer the search in the DFT code, 11 runs (81 atoms): 15 to 51 s each on one H100.", "search for sites and paths on the learned potential PET-OMat-S v1.0.0, corrected to the DFT points so far, 4 runs (81 atoms): 260 to 505 s each on 8 vCPUs (AMD EPYC, Intel Xeon).", "r²SCAN+rVV10 points that settle a minimum, and its search for lower states, in the DFT code, 5 runs (81 atoms): 56 to 91 s each on one H100.", "r²SCAN+rVV10 points that settle a saddle, and its search for lower states, in the DFT code, 4 runs (81 atoms): 60 to 97 s each on one H100.", "r²SCAN+rVV10 single point of a clean slab, with the search for lower states, in the DFT code (80 atoms): 1,278 s on 16 vCPUs (Intel Xeon).", "r²SCAN+rVV10 states of a free atom in the DFT code (1 atoms): 35 s on 8 vCPUs (AMD EPYC).", "r²SCAN+rVV10 single points for the adatom's vibrations in the DFT code, 6 runs (81 atoms): 57 to 92 s each on one H100.", "PBEsol relaxation of a bulk metal in the DFT code (1 atoms): 7 s on 8 vCPUs (AMD EPYC).", "PBEsol relaxation of a clean slab, 2 runs (80 atoms): 139 to 552 s each on 16 vCPUs (Intel Xeon).", "PBEsol single point of a clean slab, with the search for lower states, in the DFT code (80 atoms): 407 s on 16 vCPUs (AMD EPYC).", "PBEsol states of a free atom in the DFT code (1 atoms): 15 s on 8 vCPUs (AMD EPYC).", "PBEsol points that settle a minimum, and its search for lower states, in the DFT code, 3 runs (81 atoms): 35 to 50 s each on one H100.", "PBEsol points that settle a saddle, and its search for lower states, in the DFT code, 4 runs (81 atoms): 42 to 64 s each on one H100.", "RPBE relaxation of a bulk metal in the DFT code (1 atoms): 7 s on 8 vCPUs (AMD EPYC).", "RPBE relaxation of a clean slab, 2 runs (80 atoms): 68 to 495 s each on 16 vCPUs (AMD EPYC, Intel Xeon).", "RPBE single point of a clean slab, with the search for lower states, in the DFT code (80 atoms): 672 s on 16 vCPUs (Intel Xeon).", "RPBE states of a free atom in the DFT code (1 atoms): 13 s on 8 vCPUs (AMD EPYC).", "RPBE points that settle a minimum, and its search for lower states, in the DFT code, 3 runs (81 atoms): 41 to 48 s each on one H100.", "RPBE points that settle a saddle, and its search for lower states, in the DFT code, 4 runs (81 atoms): 44 to 52 s each on one H100."]}